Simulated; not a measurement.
{"formula": "La2Rh3PtAs4", "space_group": "P-4m2", "property": "relaxed structure and formation energy", "method": {"name": "r²SCAN", "program": "dft", "known_error": "On compounds other than oxides and halides in our tests, it missed measured formation enthalpies by 0.06 eV per atom and volumes by 1.6% on average. Its competing phases and elements may have used any of our builds. Put on one zero, their energies agreed within 0.13 meV per atom in nine of ten, but about one magnetic run in fifty ended in another state."}, "notes": ["A learned potential took the relaxation's first steps, and DFT finished it. No distortion of lower symmetry was looked for, except any that an order of spins or orbitals brings, so the crystal may be unstable against one.", "The values with spin–orbit coupling rest on a further run, with no atom moved and the spins started along c. All the others leave it out.", "The hull is built from a list of measured and predicted phases of these elements, in the same method. Most of those were relaxed by a learned potential and then loosely by DFT, which in a few left the potential's cell as it was.", "In our tests the cohesive energies of 22 transition metals missed by 0.4 eV per atom on average, and a compound carries its elements' errors in proportion.", "The states at the Fermi level are averaged over about 0.1 eV.", "A label such as Rh1 counts that element's sites, in the structure's order.", "The formation energy is relative to double hcp La, fcc Rh, fcc Pt and black As (not its usual form).", "Our list of phases has no other structure of this formula, so none was compared.", "The magnetic orders were compared without spin–orbit coupling, which is strong on Rh, and can change which is lowest."], "caution": "Some of these results are doubtful; see the notes after them.", "values": {"formation_energy_eV_per_atom": -1.05, "energy_above_hull_meV_per_atom": 34, "cohesive_energy_eV_per_atom": 5.18, "band_gap_eV": 0.0, "states_at_fermi_level_per_eV_per_atom": 0.57, "unenhanced_sommerfeld_coefficient_mJ_per_K2_per_mol_of_atoms": 1.34, "density_g_per_cm3": 9.52, "volume_Å3_per_atom": 18.86, "magnetic_order": "antiferromagnetic", "kind_of_order_is_decided_in_this_method": false, "net_moment_μB_per_formula_unit": 0.0, "formation_energy_with_spin_orbit_eV_per_atom": -1.043, "band_gap_with_spin_orbit_eV": 0.0, "states_at_fermi_level_with_spin_orbit_per_eV_per_atom": 0.55, "dimensions_of_bonding": 3, "is_polar": false, "nearest_neighbours_Å": {"Rh–As": 2.45, "Pt–As": 2.58, "La–As": 3.27}, "neighbours": {"La": "8 As (4 at 3.27 and 4 at 3.29 Å), 7 Rh (2 at 3.33, 4 at 3.35 and 1 at 3.56 Å) and 2 Pt at 3.33 Å [1 more As at 3.89 Å]", "Rh1": "4 As at 2.58 Å, 4 Pt at 3.09 Å and 4 La at 3.33 Å [RhAs₄ tetrahedron, angles 106 to 116°]", "Rh2": "5 As (1 at 2.45 and 4 at 2.46 Å) and 5 La (4 at 3.35 and 1 at 3.56 Å) [distorted RhAs₅ square pyramid]", "Pt": "4 As at 2.58 Å, 4 Rh at 3.09 Å and 4 La at 3.33 Å [PtAs₄ tetrahedron, angles 106 to 116°]", "As1 and As2": "4 Rh at 2.46 Å and 4 La at 3.27 Å", "As3": "3 Rh (1 at 2.45 and 2 at 2.58 Å), 2 Pt at 2.58 Å and 4 La at 3.29 Å"}, "shortest_distances_of_other_pairs_Å": {"Rh–Rh": 3.82}, "lowest_mixture_of_other_formulas": [{"formula": "LaRh2As2", "space_group": "P4/nmm", "share_of_atoms": 0.4, "formation_energy_eV_per_atom": -1.066, "structure_is_from": "the Materials Project"}, {"formula": "LaPtAs", "space_group": "P6_3/mmc", "share_of_atoms": 0.3, "formation_energy_eV_per_atom": -1.473, "structure_is_by_analogy": true}, {"formula": "LaRh5As3", "space_group": "Pnma", "share_of_atoms": 0.18, "formation_energy_eV_per_atom": -0.822, "structure_is_by_analogy": true}, {"formula": "RhAs2", "space_group": "P2_1/c", "share_of_atoms": 0.12, "formation_energy_eV_per_atom": -0.568, "structure_is_from": "the Materials Project"}], "energy_above_that_mixture_meV_per_atom": 34}, "structure": {"cell": {"a": 4.366, "c": 9.892}, "sites": [["La", "2g", 0, 0.5, 0.2543], ["Rh", "1a", 0, 0, 0], ["Rh", "2g", 0, 0.5, 0.6139], ["Pt", "1b", 0.5, 0.5, 0], ["As", "1c", 0.5, 0.5, 0.5], ["As", "1d", 0, 0, 0.5], ["As", "2g", 0, 0.5, 0.8612]], "relaxed_in": "r²SCAN", "before_relaxation": {"source": "a calculated one from the Alexandria database", "space_group": "P-4m2", "cell": {"a": 4.388, "c": 9.95}, "sites": [["La", "2g", 0, 0.5, 0.2531], ["Rh", "1a", 0, 0, 0], ["Rh", "2g", 0, 0.5, 0.6165], ["Pt", "1b", 0.5, 0.5, 0], ["As", "1c", 0.5, 0.5, 0.5], ["As", "1d", 0, 0, 0.5], ["As", "2g", 0, 0.5, 0.8625]]}}, "notes_on_the_results": {"notes": ["Through its 8 As, La shares faces with 4 La and 5 Rh, edges with 4 La, 2 Rh and 2 Pt, and corners with 4 La, 8 Rh and 4 Pt. Through its 4 As, Rh1 shares edges with 4 La and 4 Pt, and corners with 8 La and 8 Rh (Rh–As–Rh 116 to 122°). Through its 5 As, Rh2 shares faces with 5 La, edges with 4 Rh, and corners with 4 La, 6 Rh (Rh–As–Rh 122 to 125°) and 2 Pt. Through its 4 As, Pt shares edges with 4 La and 4 Rh, and corners with 8 La, 4 Rh and 4 Pt (Pt–As–Pt 116°).", "The magnetic order is undecided, since the lowest states are too close to rank with confidence. DFT often gives a metal weak moments that the real one lacks, so this one's may not be real."]}, "run_times": {"relaxation_and_ground_state": ["The learned potential PET-MAD, first guess at the structure, which DFT may not use (10 atoms): 13 s on 4 vCPUs (AMD EPYC).", "r²SCAN single point, 11 runs (10 atoms): from 14 s (192 k-points, light settings) to 34 s (256 k-points, spin-polarised, light settings) on 4 vCPUs (AMD EPYC), summing to 4.5 min.", "r²SCAN single point, 8 runs (spin-polarised): from 21 s (10 atoms, 486 k-points) to 49 s (20 atoms, 100 k-points, light settings) on 16 vCPUs (AMD EPYC), summing to 3.8 min.", "r²SCAN relaxation, 2 runs (10 atoms, 196 k-points): 17 s (5 steps) and 30 s (4 steps) on 4 vCPUs (AMD EPYC).", "r²SCAN relaxation, 2 runs (10 atoms): 17 s (512 k-points, 4 steps) and 24 s (196 k-points, spin-polarised, 5 steps) on 16 vCPUs (AMD EPYC).", "r²SCAN single point, 2 runs (20 atoms, spin-polarised, light settings): 78 s (96 k-points) and 1.8 min (128 k-points) on 16 vCPUs (AMD EPYC).", "r²SCAN single point with band energies (20 atoms, 256 k-points, bands at 77 k-points, spin-polarised): 1.7 min on 16 vCPUs (AMD EPYC).", "r²SCAN single point with density of states (20 atoms, 50 k-points, 400-point k-mesh for the density of states, spin-polarised): 33 s on 16 vCPUs (AMD EPYC).", "r²SCAN+SOC single point with density of states (20 atoms, 50 k-points, 400-point k-mesh for the density of states): 76 s on 16 vCPUs (AMD EPYC).", "Together these used 3.3 vCPU-hours."]}}